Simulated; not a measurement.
{"formula": "RuSb2", "space_group": "Pnnm", "property": "relaxed structure and ground state", "method": {"name": "rev-vdW-DF2", "program": "VASP 6.6.1", "in_general": "The crystal is relaxed with density functional theory in VASP, a plane-wave PAW code, using rev-vdW-DF2, a nonlocal van der Waals functional, with spin. DFT starts from a learned potential's guess (PET-MAD or PET-OMat) where that lies near the starting structure, and from the starting structure too where the guess goes far. A few collinear magnetic orders are tried wherever a moment survives, and the relaxation keeps the starting symmetry unless such an order lowers it. All this is at 0 K, for perfectly ordered crystals, without zero-point energy, spin–orbit coupling or a Hubbard U. VASP gives the energies, forces and stresses, and our own optimiser moves the atoms and the cell, with the stress corrected for the finite cutoff."}, "structure": {"cell": {"a": 5.995, "b": 6.726, "c": 3.213}, "sites": [["Ru", "2a", 0, 0, 0], ["Sb", "4g", 0.1821, 0.3576, 0]], "relaxed_in": "rev-vdW-DF2", "starting_structure": "a measured one from the Crystallography Open Database", "before_relaxation": {"space_group": "Pnnm", "cell": {"a": 5.951, "b": 6.674, "c": 3.179}, "sites": [["Ru", "2a", 0, 0, 0], ["Sb", "4g", 0.1812, 0.359, 0]]}}, "values": {"volume_Å3_per_atom": 21.6, "density_g_per_cm3": 8.83, "formation_energy_eV_per_atom": -0.204, "band_gap_eV": 0.0, "magnetic_order": "none"}, "measured": ["Measured at an unlisted temperature: a = 5.951 Å, b = 6.674 Å and c = 3.179 Å (Acta Chemica Scandinavica A 31, 253, 1977; COD 9009915). The relaxed volume is 2.6% larger. In the measured cell, the relaxed fractional coordinates put every atom within 0.02 Å of its measured place."], "notes_on_the_results": {"notes": ["Relaxed RuSb₂: space group Pnnm, 6 atoms in the primitive cell, 21.60 Å³ per atom, 8.83 g/cm³", "Neighbours: Ru has 6 Sb (2 at 2.64 and 4 at 2.67 Å) and 2 Ru at 3.21 Å. Sb has 3 Ru (1 at 2.64 and 2 at 2.67 Å) and 3 Sb (1 at 2.91 and 2 at 3.21 Å).", "Formation energy: −0.204 eV per atom, from hcp Ru (space group P6_3/mmc) and rhombohedral Sb (space group R-3m).", "Magnetism: no moments. No lower state came from starting with parallel spins.", "Band gap (rev-vdW-DF2): none, or under 0.05 eV, as the valence and conduction bands touch or nearly do. They are at most 0.04 eV apart, and the search goes no further. The density of states at the Fermi level, averaged over about 0.1 eV, is 0.03 per eV per atom."]}, "run_times": {"this_calculation": ["VASP, rev-vdW-DF2 single point, 5 runs (6 atoms): from 36 s (360 k-points) to 88 s (192 k-points) on 16 vCPUs, summing to 5.3 min.", "The learned potential PET-OMat, finite-difference Hessian to precondition DFT's relaxation (6 atoms): 8 s on 4 vCPUs (Intel Xeon).", "VASP, rev-vdW-DF2 relaxation (6 atoms, 160 k-points, 3 steps): 3.2 min on 16 vCPUs (AMD EPYC).", "VASP, rev-vdW-DF2 single point with band energies (6 atoms, 168 k-points, bands at 736 k-points): 4.8 min on 16 vCPUs (AMD EPYC).", "Together these used 3.5 vCPU-hours."]}}